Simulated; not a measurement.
{"formula": "Li6CuCl8", "space_group": "I4/mmm", "property": "relaxed structure and formation energy", "method": {"name": "r²SCAN", "program": "dft", "known_error": "On oxides and halides in our tests, it missed measured formation enthalpies by 0.07 eV per atom and volumes by 1% on average. Its competing phases and elements may have used any of our builds. Put on one zero, their energies agreed within 0.13 meV per atom in nine of ten, but about one magnetic run in fifty ended in another state."}, "notes": ["A learned potential took the relaxation's first steps, and DFT finished it. No distortion of lower symmetry was looked for, except any that an order of spins or orbitals brings, so the crystal may be unstable against one.", "The hull is built from a list of measured and predicted phases of these elements, in the same method. Most of those were relaxed by a learned potential and then loosely by DFT, which in a few left the potential's cell as it was.", "In our tests the cohesive energies of 22 transition metals missed by 0.4 eV per atom on average, and a compound carries its elements' errors in proportion.", "A label such as Li1 counts that element's sites, in the structure's order.", "The formation energy is relative to bcc Li, fcc Cu and Cl₂ molecules.", "Its gap is called direct or indirect in the zone of the magnetic cell, which is twice as large as the crystal's primitive cell and folds its bands.", "r²SCAN can choose the wrong magnetic order, or give one to a crystal that really has none."], "caution": "Some of these results are doubtful; see the notes after them.", "values": {"formation_energy_eV_per_atom": -1.793, "energy_above_hull_meV_per_atom": 15, "cohesive_energy_eV_per_atom": 3.38, "band_gap_eV": 0.41, "gap_is_direct": true, "least_direct_gap_eV": 0.41, "density_g_per_cm3": 2.43, "volume_Å3_per_atom": 17.74, "magnetic_order": "antiferromagnetic", "kind_of_order_is_decided_in_this_method": true, "net_moment_μB_per_formula_unit": 0.0, "dimensions_of_bonding": 3, "is_polar": false, "nearest_neighbours_Å": {"Cu–Cl": 2.29, "Li–Cl": 2.5}, "neighbours": {"Li1": "6 Cl (2 at 2.50 and 4 at 2.58 Å) [LiCl₆ octahedron]", "Li2": "6 Cl (2 at 2.50, 2 at 2.58 and 2 at 2.59 Å) [LiCl₆ octahedron, angles 84 to 96°]", "Cu": "6 Cl (2 at 2.29 and 4 at 2.52 Å) [CuCl₆ octahedron, uneven bonds]", "Cl1": "6 Li (2 at 2.50 and 4 at 2.58 Å)", "Cl2": "1 Cu at 2.29 Å and 4 Li at 2.59 Å", "Cl3": "4 Li (2 at 2.50 and 2 at 2.58 Å) and 1 Cu at 2.52 Å"}, "shortest_distances_of_other_pairs_Å": {"Li–Li": 3.59, "Li–Cu": 3.59}, "lowest_mixture_of_other_formulas": [{"formula": "LiCl", "space_group": "Fm-3m", "share_of_atoms": 0.8, "formation_energy_eV_per_atom": -2.071, "structure_is_from": "the Materials Project"}, {"formula": "CuCl2", "space_group": "C2/m", "share_of_atoms": 0.2, "formation_energy_eV_per_atom": -0.755, "structure_is_from": "the Materials Project"}], "energy_above_that_mixture_meV_per_atom": 15}, "structure": {"cell": {"a": 7.29, "c": 10.016}, "sites": [["Li", "4c", 0, 0.5, 0], ["Li", "8f", 0.25, 0.25, 0.25], ["Cu", "2a", 0, 0, 0], ["Cl", "4d", 0, 0.5, 0.25], ["Cl", "4e", 0, 0, 0.2288], ["Cl", "8h", 0.2447, 0.2447, 0]], "relaxed_in": "r²SCAN", "before_relaxation": {"source": "a calculated one from the Alexandria database", "space_group": "Fm-3m", "cell": {"a": 10.276}, "sites": [["Li", "24d", 0, 0.25, 0.25], ["Cu", "4a", 0, 0, 0], ["Cl", "8c", 0.25, 0.25, 0.25], ["Cl", "24e", 0.2392, 0, 0]]}}, "notes_on_the_results": {"notes": ["The crystal's relaxation began in space group Fm-3m with 15 atoms in the primitive cell, and didn't keep that symmetry.", "Through its 6 Cl, each Li shares edges with 8 Li and 2 Cu, and corners with 6 Li (Li–Cl–Li 171 to 180°). Through its 6 Cl, Cu shares edges with 12 Li.", "No other structure of this formula was found to lie lower.", "Against the structure on which the magnetic orders were first compared, the lowest one's relaxation strains the crystal by up to 1.7% and shifts atoms by up to 0.11 Å.", "Without a U, the gap in r²SCAN of a compound with moments on an open d shell can be several times too narrow."]}, "run_times": {"relaxation_and_ground_state": ["The learned potential PET-MAD, first guess at the structure, which DFT may not use (15 atoms): 16 s on 4 vCPUs (AMD EPYC).", "r²SCAN single point, 11 runs: from 5 s (15 atoms, 4×4×4 k-mesh, light settings) to 22 s (30 atoms, 32 k-points, spin-polarised, light settings) on 4 vCPUs, summing to 2.4 min.", "r²SCAN single point, 4 runs (spin-polarised): from 8 s (30 atoms, 32 k-points, light settings) to 12 s (30 atoms, 72 k-points) on 16 vCPUs (AMD EPYC), summing to 43 s.", "r²SCAN relaxation, 3 runs (spin-polarised): from 8 s (15 atoms, 5×5×5 k-mesh, 4 steps) to 31 s (30 atoms, 72 k-points, 7 steps) on 16 vCPUs, summing to 55 s.", "r²SCAN single point with band energies, 2 runs (30 atoms, 72 k-points, spin-polarised): 19 s (bands at 14 k-points) and 28 s (bands at 45 k-points) on 16 vCPUs.", "Together these used 49 vCPU-minutes."]}}